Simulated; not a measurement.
{"formula": "K2HfI2Br4", "space_group": "I4/mmm", "property": "refractive index and optical absorption", "method": {"name": "r²SCAN+rVV10 by independent particles, moved to HSE06's gap, without excitons, local fields, phonons or spin–orbit coupling", "program": "dft", "known_error": "In our tests on 54 crystals with direct gaps over 1.2 eV, it missed the refractive index measured below the gap by 3% on average, while Abbe numbers were about a quarter too high, and absorption near the edge was often only half the measured."}, "notes": ["If p, d or f levels of I form a band edge, spin–orbit coupling mixes them, which can brighten a weak or forbidden transition, though not one that parity forbids, and can shrink the spread between polarisations.", "The onsets share the error of HSE06's gap. In our tests on 150 semiconductors to which it gave 1 to 4 eV, HSE06 missed the measured gap by 0.3 eV on average, and was up to about 1 eV too narrow in ionic ones.", "The remaining notes are on the crystal's structure and ground state.", "The gap of a halide in r²SCAN+rVV10 is typically 25 to 35% too narrow, by our tests.", "With spin–orbit coupling a gap in r²SCAN+rVV10 is usually too narrow, so it needn't be nearer the real one than the gap without."], "caution": "Some of these results are doubtful; see the notes after them.", "structure": {"cell": {"a": 7.452, "c": 11.371}, "sites": [["K", "4d", 0, 0.5, 0.25], ["Hf", "2a", 0, 0, 0], ["I", "4e", 0, 0, 0.252], ["Br", "8h", 0.2456, 0.2456, 0]], "relaxed_in": "r²SCAN+rVV10", "starting_structure": "a calculated one from the Alexandria database"}, "values": {"refractive_index_at_long_wavelengths": 1.95, "electronic_permittivity": 3.79, "refractive_index_at_589_nm": 2.03, "refractive_index_at_589_nm_by_polarisation": {"across c": 2.01, "along c": 2.06}, "birefringence_at_long_wavelengths": 0.041, "birefringence_at_589_nm": 0.052, "abbe_number": 16, "onset_of_direct_absorption_at_1_per_μm_eV": 3.76, "onset_above_band_gap_eV": 0.1, "onset_of_direct_absorption_at_10_per_μm_eV": 3.99, "direct_absorption_at_589_nm_per_μm": 0, "efficiency_of_an_ideal_solar_cell_0.5_μm_thick_by_direct_absorption_percent": 0.4}, "ground_state": {"method": "r²SCAN+rVV10", "program": "dft", "energy_above_hull_meV_per_atom": 26, "magnetic_order": "none"}, "notes_on_the_results": {"notes": ["Every transition is moved up by 0.68 eV, which makes the least direct gap 3.67 eV, as in HSE06. That is also its band gap.", "The transition across r²SCAN+rVV10's least direct gap, at Γ, is forbidden or nearly so: its Kane energy 2|p|²/m is under 0.01 eV. The first transition at that point whose mean Kane energy is 1 eV or more lies 0.09 eV higher.", "Some polarisation reaches 1 per μm at 3.75 eV, and at 3.88 eV all of them do, a spread of 0.12 eV. By axis, it is first reached at 3.75 eV across c and 3.88 eV along c.", "Up to 11 eV, the mean ε₂, smoothed by 0.1 eV, has peaks of 4.7 at 4.2 eV, 3.7 at 4.9 eV, 3.9 at 6.3 eV and 5.9 at 8.3 eV.", "Spin–orbit coupling, which is left out, narrows the least direct gap by 0.29 eV, and may move the onsets by as much."]}, "run_times": {"this_property": ["HSE06 single point with band energies (9 atoms, 3×3×3 k-mesh, bands at 4 k-points): 19 s on 16 vCPUs (Intel Xeon).", "r²SCAN+rVV10 single point with independent-particle optics (9 atoms, 75 k-points, 113 bands, k·p interpolation between the k-points): 38 s on 4 vCPUs (Intel Xeon).", "r²SCAN+rVV10 single point with independent-particle optics (9 atoms, 75 k-points, 1 k-point for the optics, 28 empty bands): 26 s on 4 vCPUs (Intel Xeon).", "Together these used 9.3 vCPU-minutes."]}}